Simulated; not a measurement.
{"formula": "PrAgSb2", "space_group": "P4/nmm", "property": "plasma frequency and Fermi velocity", "method": {"name": "r²SCAN+rVV10", "program": "Our DFT code and BoltzTraP2 26.3.1", "known_error": "In our tests on 28 metals, its plasma frequencies missed the measured ones by 13% in the median and were mostly too high, most of all in the magnets Fe and FeSn, at 1.7 and 2.6 times the measured."}, "notes": ["BoltzTraP2 interpolated the bands from 1632 irreducible k-points. The sums over the Fermi surface are at 300 K, without spin–orbit coupling. The plasma frequency is Drude's, unscreened. All electrons are taken to have one mean free path λ, which isn't calculated. Correlations that make electrons heavier are left out.", "The remaining notes are on the crystal's structure and ground state.", "Pr is calculated as trivalent, with its 4f electrons held in the core, so their moment and levels are left out. Its PAW file is pslibrary's, regenerated with an added f projector that was set by agreement with VASP.", "The ground state's values with spin–orbit coupling are our DFT code's without it, plus the changes that VASP finds in r²SCAN, since our DFT code can't add it with our PAW files that hold 4f electrons in the core."], "values": {"plasma_frequency_eV": 4.56, "rms_fermi_velocity_1e5_m_per_s": 9.07, "resistivity_times_mean_free_path_1e-16_ohm_m2": 24.5, "lowest_plasma_frequency_eV": 1.59, "highest_plasma_frequency_eV": 5.46, "resistivity_times_mean_free_path_along_best_axis_1e-16_ohm_m2": 17.5, "resistivity_times_mean_free_path_along_worst_axis_1e-16_ohm_m2": 122}, "structure": {"origin_choice": 2, "cell": {"a": 4.359, "c": 10.839}, "sites": [["Pr", "2c", 0.25, 0.25, 0.2638], ["Ag", "2a", 0.75, 0.25, 0], ["Sb", "2b", 0.75, 0.25, 0.5], ["Sb", "2c", 0.25, 0.25, 0.8291]], "relaxed_in": "r²SCAN+rVV10", "starting_structure": "a calculated one from the Materials Project"}, "ground_state": {"method": "r²SCAN+rVV10", "program": "our DFT code", "energy_above_hull_meV_per_atom": 0, "magnetic_order_without_4f_moments": "none"}, "notes_on_the_results": {"notes": ["The plasma frequency is 5.46 eV in the ab plane and 1.59 along c, with a root mean square of 4.56. On their own k-mesh, these sums have 0.25 states per eV and atom at the Fermi level.", "The resistivity times λ is 17.5 × 10⁻¹⁶ Ω m² in the ab plane and 122 along c, with a harmonic mean of 24.5.", "The remaining notes are on the crystal's structure and ground state.", "An estimate puts this formula's other structure higher. It rests on a stored DFT result in VASP's r²SCAN, shifted by a fit to the scale of our DFT code's r²SCAN+rVV10. Only the shift depends on a structure that a learned potential relaxed."]}, "run_times": {"this_property": ["Our DFT code, r²SCAN+rVV10 single point with band energies (8 atoms, 256 k-points, bands at 50 k-points): 22 s on 4 vCPUs (AMD EPYC).", "Our DFT code, r²SCAN+rVV10 single point with band energies, 8 runs (8 atoms, 256 k-points): from 9 s (bands at 105 k-points) to 45 s (bands at 1,632 k-points) on 16 vCPUs (AMD EPYC), summing to 2.5 min.", "BoltzTraP2, band interpolation and Boltzmann transport, 5 runs (8 atoms): from 6 s (4 bands, 50 irreducible k-points) to 21 s (5 bands, 1,632 irreducible k-points) on 4 vCPUs (AMD EPYC), summing to 55 s.", "Together these used 45 vCPU-minutes."]}}